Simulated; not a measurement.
{"formula": "La2InSn", "space_group": "Amm2", "property": "electric field gradients and quadrupole couplings", "method": {"name": "r²SCAN", "program": "dft", "known_error": "In our tests on 74 crystals, none a known magnet or with a U, 83 quadrupole couplings lay typically 10% from the measured ones, but small ones can be far off, and in four salts with nearly degenerate d orbitals Fe's Mössbauer splittings were mostly 1.6 to 3 times too large."}, "notes": ["The gradients are for atoms at rest. Vzz is the tensor's principal value of largest size. A coupling is the size of eQVzz/h, for the isotope's tabulated quadrupole moment Q (Stone, IAEA, INDC(NDS)-0833, 2021). A site's number counts its element's sites in the structure's order.", "Spin–orbit coupling is left out, which can move the gradients at and beside In and Sn. In our tests it moved some heavy elements' by next to nothing, and Bi's in Bi₂Se₃ by over half.", "The gradients are those of the magnetic state, whose order, uneven filling of the orbitals or slight distortion can give a site a gradient or an asymmetry that the structure's symmetry forbids. Where it makes a site's atoms differ, the largest is given. An NQR line leaves out the hyperfine field of that order, which would split it.", "The remaining notes are on the crystal's structure and ground state.", "r²SCAN can give a metal moments that are too large, or that the real one lacks, and can choose the wrong order."], "caution": "Some of these results are doubtful; see the notes after them.", "structure": {"cell": {"a": 4.515, "b": 4.8, "c": 12.073}, "sites": [["La", "2a", 0, 0, 0], ["La", "2b", 0.5, 0, 0.279], ["In", "2a", 0, 0, 0.7191], ["Sn", "2b", 0.5, 0, 0.561]], "relaxed_in": "r²SCAN", "starting_structure": "a calculated one from the Alexandria database"}, "values": {"sites": {"La1": {"Vzz_1e21_V_per_m2": -1.61, "asymmetry": 0.25, "isotope": "139La", "quadrupole_coupling_size_MHz": 8.01, "highest_NQR_line_MHz": 1.71}, "La2": {"Vzz_1e21_V_per_m2": -4.69, "asymmetry": 0.24, "isotope": "139La", "quadrupole_coupling_size_MHz": 23.4, "highest_NQR_line_MHz": 4.98}, "In": {"Vzz_1e21_V_per_m2": -11.1, "asymmetry": 0.78, "Vzz_axis": "along b", "isotope": "115In", "quadrupole_coupling_size_MHz": 207, "highest_NQR_line_MHz": 32.7}, "Sn": {"Vzz_1e21_V_per_m2": -9.9, "asymmetry": 0.55}}}, "ground_state": {"method": "r²SCAN", "program": "dft", "energy_above_hull_meV_per_atom": 9, "magnetic_order": "ferromagnetic", "kind_of_order_is_decided_in_this_method": false}, "notes_on_the_results": {"notes": ["By Löwdin's projections, In's p orbital along the axis of Vzz holds 0.92 electrons, and the two across it 0.73 each on average. These counts move charge from anions to cations, so they compare only between sites with like neighbours, and to about 0.03 electron. In our tests an imbalance of under 0.2 electron followed the gradient poorly.", "At La1, La2 and Sn, a coarser mesh of k-points may change the gradient by up to a quarter, or by 0.04 × 10²¹ V/m² where it is small."]}, "run_times": {"this_property": ["r²SCAN single point with electric field gradients, 2 runs (4 atoms, spin-polarised): 75 s (3,240 k-points) and 3.2 min (7,800 k-points) on 16 vCPUs (AMD EPYC).", "r²SCAN single point (4 atoms, 1,600 k-points, spin-polarised): 57 s on 16 vCPUs (AMD EPYC).", "Together these used 86 vCPU-minutes."]}}